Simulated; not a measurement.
{"formula": "Sr2Sb", "space_group": "P4/nmm", "property": "relaxed structure and formation energy", "method": {"name": "r²SCAN+rVV10", "program": "dft", "known_error": "On compounds with a large volume per atom in our tests, it missed measured formation enthalpies by 0.06 eV per atom and volumes by 1.7% on average. Its competing phases and elements may have used any of our builds. Put on one zero, their energies agreed within 0.13 meV per atom in nine of ten, but about one magnetic run in fifty ended in another state."}, "notes": ["A learned potential took the relaxation's first steps, and DFT finished it. No distortion of lower symmetry was looked for, except any that an order of spins or orbitals brings, so the crystal may be unstable against one.", "The values with spin–orbit coupling rest on a further run, with no atom moved and the spins started along c. All the others leave it out.", "The hull is built from a list of measured and predicted phases of these elements, in the same method. Most of those were relaxed by a learned potential and then loosely by DFT, which in a few left the potential's cell as it was.", "A label such as Sr1 counts that element's sites, in the structure's order.", "The formation energy is relative to fcc Sr (ferromagnetic in r²SCAN+rVV10, unlike the real metal; the moments lower that metal by about 8 meV per Sr atom) and rhombohedral Sb.", "Its gap is called direct or indirect in the zone of the magnetic cell, which is twice as large as the crystal's primitive cell and folds its bands.", "r²SCAN+rVV10 can choose the wrong magnetic order, or give one to a crystal that really has none."], "caution": "Some of these results are doubtful; see the notes after them.", "values": {"formation_energy_eV_per_atom": -1.024, "energy_above_hull_meV_per_atom": 64, "cohesive_energy_eV_per_atom": 3.25, "band_gap_eV": 0.25, "gap_is_direct": false, "least_direct_gap_eV": 0.5, "density_g_per_cm3": 4.48, "volume_Å3_per_atom": 36.73, "magnetic_order": "antiferromagnetic", "kind_of_order_is_decided_in_this_method": true, "net_moment_μB_per_formula_unit": 0.0, "formation_energy_with_spin_orbit_eV_per_atom": -1.024, "band_gap_with_spin_orbit_eV": 0.24, "dimensions_of_bonding": 3, "is_polar": false, "nearest_neighbours_Å": {"Sr–Sb": 3.37}, "neighbours": {"Sr1": "4 Sb at 3.47 Å and 8 Sr (4 at 3.49 and 4 at 4.06 Å)", "Sr2": "5 Sb (1 at 3.37 and 4 at 3.58 Å) and 8 Sr (4 at 4.06 and 4 at 4.34 Å)", "Sb": "9 Sr (1 at 3.37, 4 at 3.47 and 4 at 3.58 Å)"}, "lowest_mixture_of_other_formulas": [{"formula": "Sr5Sb3", "space_group": "P6_3/mcm", "share_of_atoms": 0.889, "formation_energy_eV_per_atom": -1.224, "structure_is_from": "the Materials Project"}, {"formula": "Sr", "share_of_atoms": 0.111}], "energy_above_that_mixture_meV_per_atom": 64}, "measured": ["Measured on Sr2Sb (I4/mmm): volume 36.29 Å³/atom (diffraction)."], "structure": {"origin_choice": 2, "cell": {"a": 4.94, "c": 9.032}, "sites": [["Sr", "2a", 0.75, 0.25, 0], ["Sr", "2c", 0.25, 0.25, 0.3571], ["Sb", "2c", 0.25, 0.25, 0.7298]], "relaxed_in": "r²SCAN+rVV10", "before_relaxation": {"source": "a calculated one from the Alexandria database", "space_group": "P4/nmm", "origin_choice": 2, "cell": {"a": 4.999, "c": 9.058}, "sites": [["Sr", "2a", 0.75, 0.25, 0], ["Sr", "2c", 0.25, 0.25, 0.3583], ["Sb", "2c", 0.25, 0.25, 0.7317]]}}, "notes_on_the_results": {"notes": ["Another structure of this formula, one from the Materials Project in space group I4/mmm, lies 33 meV per atom below the crystal. That structure has a formation energy of −1.057 eV per atom and 37.2 Å³ per atom, and is listed with 6 atoms in its primitive cell. On its own mesh of k-points, that structure's gap is zero in r²SCAN+rVV10. The Materials Project or the COD lists a sample in that space group.", "In r²SCAN+rVV10, a gap as narrow as this crystal's is often half the real one, or less."]}, "run_times": {"relaxation_and_ground_state": ["The learned potential PET-MAD, first guess at the structure, which DFT may not use (6 atoms): 15 s on 4 vCPUs (AMD EPYC).", "r²SCAN+rVV10 single point, 7 runs: from 7 s (6 atoms, 150 k-points, light settings) to 28 s (6 atoms, 150 k-points, spin-polarised, light settings) on 4 vCPUs (Intel Xeon), summing to 2.0 min.", "r²SCAN+rVV10 single point, 4 runs (12 atoms, spin-polarised, light settings): from 7 s to 15 s (both of those: 72 k-points) on 16 vCPUs (Intel Xeon), summing to 44 s.", "r²SCAN+rVV10 relaxation, 3 runs (spin-polarised): from 10 s (6 atoms, 192 k-points, 5 steps) to 16 s (12 atoms, 196 k-points, 3 steps) on 16 vCPUs (Intel Xeon), summing to 40 s.", "r²SCAN+rVV10 single point with band energies, 3 runs (12 atoms, spin-polarised): from 8 s (32 k-points, bands at 12 k-points) to 25 s (196 k-points, bands at 42 k-points) on 16 vCPUs (Intel Xeon), summing to 52 s.", "r²SCAN+rVV10+SOC single point with band energies (12 atoms, 32 k-points, bands at 12 k-points): 22 s on 16 vCPUs (Intel Xeon).", "Together these used 51 vCPU-minutes."]}}